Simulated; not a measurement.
{"material": "amorphous SiO₂/largely crystalline HfO₂ with an oxide layer of 75% Rb and 25% U", "family": "dipole layers between amorphous silica and largely crystalline hafnia", "design": {"dopant": "Rb", "codopant": "U", "share": 25}, "added_cations_1e14_per_cm2": {"Rb": 5.44, "U": 1.81}, "method": "Learned potentials made this structure. NEP89 quenched the two films, and PET-MAD relaxed them, and then, with every mass set to 25 u, melted the middle of the stack at 5000 K, held it at 3200 K for 4.5 ps, cooled it to 1400 K in 9 ps and then to 100 K, and relaxed it. r²SCAN at 500 eV (PAW, Γ point, dipole correction) then relaxed it for up to 12 steps, towards 0.12 eV/Å. Atoms tagged 0 stayed where the potentials put them, and those tagged 2 moved as one body. The undoped stacks' and crystalline oxides' values were calculated beforehand in the DFT code, with the same PAW files. A threshold shift is the vacuum step of a blank, which is the same stack with a layer of HfO₂, less this stack's.", "check_against_measurements": "This method missed its check: for six elements, differences between mean shifts were 0.32 V off, where 0.25 was allowed and predicting no change gives 0.44. That supports a large change's direction, and not its size. The other quantities are unchecked. No measured shift was compared for Rb. No measured shift was compared for U.", "limits": "There is no silicon channel, gate metal or fixed charge, and the layer was put at the interface by hand. The potentials have no explicit long-range electrostatics. PET-MAD's energies favour large dipoles more than r²SCAN's do, so it probably exaggerates differences between layers. The slab's free faces can set its gap. The melt's height is fixed by an assumed volume for each oxide, which the added thickness mostly repeats.", "note": "This is one small glass. Its step scatters from glass to glass by 0.6 to 1.2 V, depending on the layer, so only the mean of many is a prediction. A state's shares are as the DFT code divides it among the atoms, and another division would give other shares.", "zero_of_the_shifts": "The blank only adds HfO₂ to HfO₂, which should shift nothing, yet its vacuum step lies 0.26 ± 0.05 V from that of the stack with no layer, for an unknown cause. So the zero of these shifts is unsure by about that much, and those from the blank were mostly more negative than the measured ones.", "threshold_shift_of_all_cells_V": {"mean": -1.321, "standard_error": 0.109, "cells": 113, "mean_from_the_stack_with_no_layer": -1.048}, "r2SCAN": {"vacuum_step_hafnia_less_silica_eV": -0.338, "slab_gap_eV": 1.025, "highest_filled_state_shares": {"Si": 0.06, "O": 0.94, "Hf": 0.0, "Rb": 0.01, "U": 0.0}, "lowest_empty_state_shares": {"Si": 0.0, "O": 0.11, "Hf": 0.0, "Rb": 0.0, "U": 0.89}, "threshold_shift_V": -1.528, "largest_force_left_eV_per_angstrom": 0.108, "dopants": {"Rb": {"effective_coordination_number": 5.66, "oxygen_bond_angstrom": 2.942, "share_of_its_oxygens_on_Si": 0.71, "share_of_its_oxygens_on_Hf": 0.29}, "U": {"effective_coordination_number": 4.59, "oxygen_bond_angstrom": 2.036, "share_of_its_oxygens_on_Si": 0.45, "share_of_its_oxygens_on_Hf": 0.45}}, "Si_O_Si_bridges": 44, "oxygens_on_one_Si": 9, "O_O_bonds": 0}, "structure_from_the_learned_potentials": {"cell_angstrom": [10.5, 10.5, 30.0], "elements": "Si O O O O Si O Si O O O O O O O O Si O O O O Si Si O Si Si Si Si O O O O O O O O O Si O O O Si Si O O O Si O Si Si Si Si O O Si O O O O O O O Si Si O O Si Si O Si O O O O O O O Hf O O O O O O Hf Hf Hf Hf Hf Hf Hf O O Hf Hf Hf Hf Hf Hf Hf Hf Hf Hf O O O O O Hf O O O Hf O O Hf O O O O O O O O O O O O O Hf O O Hf O O O O O Hf O O O O O Rb Rb O Rb Rb O U Rb O O O O U Rb O O O", "tags": "00000110011001011111111110001000100000011011111001110100100101001111111022111212111212111222212111111221221221112122111222122212221122221112211211111111111111111", "positions_angstrom": [[9.438, 1.567, 7.496], [3.667, 6.087, 7.655], [10.252, 8.343, 5.875], [7.912, 2.169, 7.648], [0.241, 3.894, 8.777], [0.877, 8.063, 11.974], [6.252, 0.95, 13.685], [0.986, 3.529, 7.403], [6.335, 0.138, 7.41], [5.156, 5.223, 15.365], [2.526, 8.079, 11.98], [3.45, 8.221, 9.178], [4.907, 9.695, 5.518], [0.752, 1.045, 14.272], [9.073, 8.654, 8.374], [10.095, 10.189, 16.204], [9.508, 6.513, 13.726], [5.266, 8.046, 11.386], [1.198, 5.565, 10.54], [4.188, 10.056, 12.695], [1.922, 9.562, 15.794], [6.378, 7.001, 10.86], [7.609, 1.375, 12.889], [0.184, 6.767, 12.628], [10.377, 5.046, 9.899], [6.342, 1.71, 7.765], [2.511, 9.424, 8.588], [1.383, 8.343, 6.079], [1.837, 2.381, 10.364], [2.467, 2.821, 7.526], [5.47, 8.047, 7.458], [5.261, 2.635, 6.949], [7.339, 1.084, 11.292], [9.355, 0.16, 6.715], [1.267, 4.969, 6.729], [10.402, 2.577, 6.64], [9.43, 6.233, 9.115], [3.481, 10.419, 5.93], [10.253, 1.352, 8.89], [1.761, 10.292, 9.69], [5.557, 6.441, 9.48], [2.72, 5.62, 6.409], [4.675, 1.095, 13.088], [9.219, 4.376, 10.874], [5.8, 1.874, 9.252], [4.578, 7.594, 13.754], [1.026, 0.44, 15.787], [7.583, 8.795, 6.13], [6.082, 9.27, 6.595], [6.235, 2.162, 10.777], [4.083, 8.457, 12.479], [9.236, 7.74, 9.7], [2.229, 6.995, 5.645], [0.127, 0.868, 11.544], [9.071, 9.065, 6.786], [2.196, 9.582, 5.36], [1.461, 1.512, 16.931], [1.453, 8.596, 7.685], [3.56, 4.339, 5.742], [7.758, 7.745, 10.416], [3.37, 10.364, 7.57], [10.48, 8.286, 10.595], [4.518, 7.212, 8.467], [3.714, 2.834, 6.429], [8.868, 0.521, 13.428], [7.875, 2.986, 12.953], [10.43, 0.289, 13.033], [7.946, 4.365, 11.949], [3.707, 1.776, 14.105], [0.908, 1.168, 10.104], [4.901, 1.969, 11.685], [3.457, 1.497, 5.499], [0.214, 9.788, 22.614], [3.718, 2.014, 22.822], [5.991, 6.019, 17.936], [3.575, 3.476, 18.863], [1.704, 0.656, 20.232], [7.217, 0.542, 24.202], [5.35, 3.286, 20.906], [7.212, 9.788, 22.615], [5.512, 2.564, 17.01], [7.122, 8.599, 19.012], [1.996, 3.288, 20.939], [5.464, 6.948, 24.633], [7.131, 4.499, 20.531], [3.716, 0.54, 24.201], [6.32, 4.458, 16.874], [7.263, 9.904, 20.51], [1.926, 7.263, 19.384], [1.965, 8.379, 23.098], [8.966, 3.132, 23.118], [8.963, 4.506, 24.587], [1.966, 1.692, 24.638], [8.965, 7.531, 19.115], [5.465, 8.378, 23.098], [0.123, 9.976, 20.507], [1.997, 2.146, 18.902], [5.249, 2.277, 18.962], [5.375, 7.254, 19.31], [3.656, 4.751, 20.523], [3.75, 10.014, 20.337], [7.214, 5.798, 24.212], [3.714, 5.799, 24.212], [3.761, 8.622, 18.971], [8.964, 6.947, 24.633], [5.464, 9.753, 24.565], [1.667, 7.091, 17.281], [1.963, 4.506, 24.587], [5.466, 3.13, 23.119], [1.945, 5.826, 20.864], [8.262, 7.562, 13.896], [5.772, 0.637, 20.116], [0.214, 5.798, 24.211], [5.439, 5.838, 20.75], [3.713, 4.538, 22.633], [0.216, 0.542, 24.201], [8.946, 0.454, 20.048], [5.415, 8.701, 20.993], [0.419, 9.251, 13.032], [0.214, 4.54, 22.631], [5.465, 4.507, 24.586], [7.215, 4.54, 22.632], [1.991, 8.669, 20.94], [0.215, 2.017, 22.822], [8.968, 9.751, 24.566], [1.964, 6.948, 24.631], [3.717, 0.893, 18.787], [3.715, 7.262, 22.816], [0.214, 7.261, 22.814], [8.965, 8.377, 23.098], [6.984, 3.51, 18.787], [8.973, 3.653, 21.0], [1.967, 3.131, 23.118], [8.966, 1.69, 24.64], [7.215, 7.261, 22.815], [7.217, 2.016, 22.824], [3.592, 6.169, 19.053], [0.435, 3.367, 18.836], [0.294, 4.508, 20.458], [5.468, 1.691, 24.64], [1.966, 9.753, 24.566], [0.291, 8.8, 18.865], [9.028, 8.544, 20.976], [3.71, 9.787, 22.613], [4.651, 10.242, 16.106], [3.572, 4.265, 10.351], [8.802, 5.143, 13.231], [2.902, 3.776, 15.69], [8.911, 1.89, 17.493], [7.654, 5.293, 15.717], [0.337, 8.202, 16.406], [7.471, 5.066, 7.674], [10.431, 6.564, 15.072], [7.926, 6.11, 19.876], [6.292, 7.958, 15.862], [6.779, 5.816, 11.927], [6.431, 6.637, 14.586], [0.942, 3.609, 12.677], [6.804, 3.674, 10.807], [9.086, 7.624, 17.119], [0.045, 6.233, 19.386]]}, "structure_after_r2SCAN": {"cell_angstrom": [10.5, 10.5, 30.0], "elements": "Si O O O O Si O Si O O O O O O O O Si O O O O Si Si O Si Si Si Si O O O O O O O O O Si O O O Si Si O O O Si O Si Si Si Si O O Si O O O O O O O Si Si O O Si Si O Si O O O O O O O Hf O O O O O O Hf Hf Hf Hf Hf Hf Hf O O Hf Hf Hf Hf Hf Hf Hf Hf Hf Hf O O O O O Hf O O O Hf O O Hf O O O O O O O O O O O O O Hf O O Hf O O O O O Hf O O O O O Rb Rb O Rb Rb O U Rb O O O O U Rb O O O", "tags": "00000110011001011111111110001000100000011011111001110100100101001111111022111212111212111222212111111221221221112122111222122212221122221112211211111111111111111", "positions_angstrom": [[9.438, 1.567, 7.496], [3.667, 6.087, 7.655], [10.252, 8.343, 5.875], [7.912, 2.169, 7.648], [0.241, 3.894, 8.777], [0.781, 7.983, 11.962], [6.134, 0.879, 13.622], [0.986, 3.529, 7.403], [6.335, 0.138, 7.41], [4.833, 5.08, 15.163], [2.426, 7.987, 11.938], [3.45, 8.221, 9.178], [4.907, 9.695, 5.518], [0.503, 0.962, 14.294], [9.073, 8.654, 8.374], [9.61, 10.118, 16.137], [9.311, 6.442, 13.698], [5.206, 7.978, 11.397], [1.137, 5.563, 10.596], [4.087, 9.993, 12.609], [1.454, 9.461, 15.922], [6.332, 6.96, 10.86], [7.503, 1.246, 12.817], [-0.013, 6.74, 12.618], [10.344, 5.032, 9.906], [6.342, 1.71, 7.765], [2.511, 9.424, 8.588], [1.383, 8.343, 6.079], [1.801, 2.372, 10.395], [2.467, 2.821, 7.526], [5.47, 8.047, 7.458], [5.261, 2.635, 6.949], [7.209, 0.982, 11.223], [9.355, 0.16, 6.715], [1.267, 4.969, 6.729], [10.402, 2.577, 6.64], [9.43, 6.233, 9.115], [3.481, 10.419, 5.93], [10.253, 1.352, 8.89], [1.756, 10.287, 9.691], [5.538, 6.415, 9.468], [2.72, 5.62, 6.409], [4.556, 1.032, 13.029], [9.162, 4.349, 10.852], [5.734, 1.87, 9.222], [4.394, 7.526, 13.724], [0.571, 0.35, 15.816], [7.583, 8.795, 6.13], [6.082, 9.27, 6.595], [6.14, 2.11, 10.753], [3.972, 8.391, 12.432], [9.191, 7.73, 9.692], [2.229, 6.995, 5.645], [0.073, 0.834, 11.529], [9.071, 9.065, 6.786], [2.196, 9.582, 5.36], [0.934, 1.434, 16.952], [1.453, 8.596, 7.685], [3.56, 4.339, 5.742], [7.713, 7.704, 10.412], [3.37, 10.364, 7.57], [10.422, 8.28, 10.586], [4.518, 7.212, 8.467], [3.714, 2.834, 6.429], [8.722, 0.315, 13.3], [7.858, 2.841, 12.888], [10.311, 0.198, 12.981], [7.888, 4.266, 11.926], [3.558, 1.669, 14.041], [0.892, 1.152, 10.111], [4.802, 1.936, 11.65], [3.457, 1.497, 5.499], [-0.41, 9.614, 22.584], [3.094, 1.84, 22.792], [5.256, 5.865, 17.807], [2.98, 3.333, 18.835], [1.077, 0.476, 20.212], [6.593, 0.367, 24.173], [4.75, 3.112, 20.863], [6.588, 9.613, 22.586], [4.912, 2.446, 16.955], [6.511, 8.458, 18.942], [1.388, 3.105, 20.913], [4.84, 6.774, 24.604], [6.512, 4.334, 20.502], [3.092, 0.366, 24.171], [5.794, 4.319, 16.828], [6.648, 9.735, 20.473], [1.304, 7.08, 19.406], [1.341, 8.205, 23.068], [8.342, 2.958, 23.088], [8.339, 4.332, 24.557], [1.342, 1.517, 24.608], [8.324, 7.361, 19.06], [4.841, 8.204, 23.068], [-0.492, 9.799, 20.485], [1.407, 2.015, 18.942], [4.648, 2.128, 18.905], [4.782, 7.071, 19.282], [3.053, 4.583, 20.508], [3.145, 9.842, 20.3], [6.59, 5.624, 24.183], [3.09, 5.624, 24.182], [3.171, 8.466, 18.949], [8.34, 6.773, 24.603], [4.84, 9.578, 24.535], [1.118, 6.957, 17.318], [1.339, 4.332, 24.557], [4.842, 2.956, 23.089], [1.321, 5.635, 20.855], [8.036, 7.446, 13.872], [5.195, 0.477, 20.036], [-0.41, 5.623, 24.181], [4.831, 5.664, 20.731], [3.089, 4.364, 22.603], [-0.408, 0.367, 24.171], [8.341, 0.279, 20.025], [4.815, 8.537, 20.958], [0.375, 9.194, 13.01], [-0.41, 4.365, 22.602], [4.841, 4.332, 24.557], [6.591, 4.366, 22.602], [1.366, 8.498, 20.916], [-0.409, 1.842, 22.793], [8.344, 9.577, 24.536], [1.34, 6.773, 24.602], [3.106, 0.753, 18.794], [3.091, 7.088, 22.786], [-0.41, 7.087, 22.785], [8.341, 8.203, 23.068], [6.382, 3.381, 18.739], [8.346, 3.51, 20.968], [1.343, 2.956, 23.088], [8.342, 1.516, 24.61], [6.591, 7.087, 22.785], [6.593, 1.842, 22.794], [2.981, 6.024, 19.087], [-0.177, 3.214, 18.825], [-0.33, 4.339, 20.438], [4.844, 1.517, 24.61], [1.342, 9.579, 24.537], [-0.308, 8.649, 18.802], [8.407, 8.352, 20.923], [3.086, 9.612, 22.583], [4.248, 9.98, 15.979], [3.525, 4.279, 10.362], [8.661, 5.033, 13.242], [2.547, 3.546, 15.668], [8.374, 1.781, 17.471], [7.249, 5.123, 15.767], [-0.158, 8.122, 16.449], [7.427, 5.02, 7.734], [10.183, 6.505, 15.072], [7.191, 5.962, 19.717], [6.058, 7.795, 15.769], [6.693, 5.75, 11.899], [6.188, 6.47, 14.512], [0.882, 3.549, 12.671], [6.755, 3.604, 10.799], [8.598, 7.457, 17.066], [-0.607, 6.086, 19.42]]}, "run_times": ["melt and quench of 2 cells with the learned potential PET-MAD, 64 runs (161 atoms): 2,244 to 7,553 s each on 4 vCPUs (AMD EPYC, Intel Xeon).", "r²SCAN relaxation, 122 runs (161 atoms): 326 to 2,683 s each on 16 vCPUs (AMD EPYC, Intel Xeon).", "HSE06 single point, 2 runs (161 atoms): 611 to 837 s each on 16 vCPUs (AMD EPYC)."]}